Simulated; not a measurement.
{"formula": "Cs5CuO2Se", "space_group": "P4/mmm", "property": "refractive index and optical absorption", "method": {"name": "r²SCAN+rVV10 by independent particles, moved to HSE06's gap, without excitons, local fields, phonons or spin–orbit coupling", "program": "dft", "known_error": "In our tests on 54 crystals with direct gaps over 1.2 eV, it missed the refractive index measured below the gap by 3% on average, while Abbe numbers were about a quarter too high, and absorption near the edge was often only half the measured."}, "notes": ["The onsets share the error of HSE06's gap. In our tests on 80 compounds of Cu or Ag, HSE06 missed the measured gap by 0.35 eV on average, and was usually too narrow.", "The remaining notes are on the crystal's structure and ground state.", "r²SCAN binds monovalent Cu in oxides too weakly against divalent Cu and the metal, by about 0.1 eV for each Cu atom in our test against measurement. So it makes Cu₂O unstable against CuO and Cu, though the real one is stable.", "r²SCAN+rVV10 puts Cu's and Ag's filled d levels too high, so such a compound's gap is typically 0.6 to 1.1 eV too narrow, and can close."], "caution": "Some of these results are doubtful; see the notes after them.", "structure": {"cell": {"a": 5.816, "c": 9.361}, "sites": [["Cs", "1a", 0, 0, 0], ["Cs", "4i", 0, 0.5, 0.2635], ["Cu", "1b", 0, 0, 0.5], ["O", "2g", 0, 0, 0.3098], ["Se", "1c", 0.5, 0.5, 0]], "relaxed_in": "r²SCAN+rVV10", "starting_structure": "a calculated one, made by putting other elements into a structure from the Materials Project or the Crystallography Open Database and relaxing it with the learned potential PET-OMat"}, "values": {"refractive_index_at_long_wavelengths": 1.85, "electronic_permittivity": 3.42, "refractive_index_at_589_nm": 1.93, "refractive_index_at_589_nm_by_polarisation": {"across c": 1.91, "along c": 1.95}, "birefringence_at_long_wavelengths": 0.019, "birefringence_at_589_nm": 0.035, "abbe_number": null, "onset_of_direct_absorption_at_1_per_μm_eV": 2.66, "onset_above_band_gap_eV": 0.58, "onset_of_direct_absorption_at_10_per_μm_eV": 3.8, "direct_absorption_at_589_nm_per_μm": 0, "efficiency_of_an_ideal_solar_cell_0.5_μm_thick_by_direct_absorption_percent": 3.8}, "ground_state": {"method": "r²SCAN+rVV10", "program": "dft", "energy_above_hull_meV_per_atom": 9, "magnetic_order": "none"}, "notes_on_the_results": {"notes": ["Every transition is moved up by 1.18 eV, which makes the least direct gap 2.09 eV, as in HSE06. That is also its band gap, to within 0.02 eV.", "The transition across r²SCAN+rVV10's least direct gap, at Γ, is forbidden or nearly so: its Kane energy 2|p|²/m is under 0.01 eV. The first transition at that point whose mean Kane energy is 1 eV or more lies 1.71 eV higher.", "Direct absorption that is under 1 per μm, but can still matter in a thick piece, begins at the least direct gap of 2.09 eV.", "Some polarisation reaches 1 per μm at 2.60 eV, but from 2.89 to 3.48 eV none does, and only at 3.49 eV do they all. By axis, it is first reached at 3.49 eV across c and 2.60 eV along c. In between, the strongest absorption falls back to 0.01 per μm, at 3.17 eV.", "Up to 9 eV, the mean ε₂, smoothed by 0.1 eV, has 5 peaks, of which the lowest in energy and the most prominent are 0.12 at 2.7 eV, 3.7 at 4.0 eV, 4.2 at 5.3 eV and 2.5 at 8.3 eV.", "The mean index rises by 0.0794 from 656 to 486 nm, for an Abbe number of 11.7, which doesn't count, since the crystal absorbs at or near those wavelengths.", "Sunlight (AM1.5G) offers 13.0 mA/cm² above the band gap of 2.08 eV, of which a film 500 nm thick on a mirror, with no reflection at its front, absorbs 2.4. With only the radiative loss of a perfect absorber with that gap, a film's efficiency would be 3.8%. That is as uncertain as the absorption near the edge.", "The shift exceeds the gap that it corrects, so the strength of the absorption near the edge is uncertain.", "A weaker band lies below the main absorption, and the onset at 1 per μm may be either's."]}, "run_times": {"this_property": ["HSE06 single point with band energies (9 atoms, 75 k-points, bands at 5 k-points): 10 s on 16 vCPUs (AMD EPYC).", "r²SCAN+rVV10 single point with independent-particle optics (9 atoms, 100 k-points, 50-point k-mesh for the optics, 101 bands, k·p interpolation between the k-points): 53 s on 4 vCPUs (Intel Xeon).", "r²SCAN+rVV10 single point with independent-particle optics (9 atoms, 100 k-points, 1 k-point for the optics, 16 empty bands): 33 s on 4 vCPUs (Intel Xeon).", "Together these used 8.4 vCPU-minutes."]}}